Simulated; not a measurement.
{"formula": "Ba4SbAsCl2", "space_group": "P2/m", "property": "Bader charges", "method": {"name": "r²SCAN+rVV10, with Bader's analysis of the density", "program": "our DFT code", "known_error": "In our tests on over 100 crystals, our DFT code's and VASP's mean charges of an element differed by 0.01 e in the median, and by about 0.3 e at most, in perchlorates, where our DFT code's match a calculation with all the electrons."}, "notes": ["A Bader charge is not an oxidation state: in a salt it's usually smaller, and in an alloy it also counts how the atoms share the space.", "Our own script averages the atoms' charges, and gives any maximum of the density on a bond between two like atoms of a non-metal or metalloid to those atoms.", "The values leave out spin–orbit coupling.", "The remaining notes are on the crystal's structure and ground state.", "Without spin–orbit coupling, a narrow gap in r²SCAN+rVV10 of a compound of Sb, Te, Hg or Tl can be too wide as well as too narrow."], "values": {"mean_charges_e": {"Ba": 1.37, "Sb": -1.81, "As": -1.87, "Cl": -0.89}, "mean_basin_volumes_Å3": {"Ba": 30.6, "Sb": 55.8, "As": 48.3, "Cl": 36.8}}, "structure": {"cell": {"a": 7.88, "b": 4.846, "c": 8.414, "beta": 110.88}, "sites": [["Ba", "2m", 0.2384, 0, 0.738], ["Ba", "2n", 0.242, 0.5, 0.2573], ["Sb", "1a", 0, 0, 0], ["As", "1f", 0, 0.5, 0.5], ["Cl", "1e", 0.5, 0.5, 0], ["Cl", "1g", 0.5, 0, 0.5]], "relaxed_in": "r²SCAN+rVV10", "starting_structure": "a calculated one from the Alexandria database"}, "ground_state": {"method": "r²SCAN+rVV10", "program": "our DFT code", "energy_above_hull_meV_per_atom": 47, "magnetic_order": "none"}, "run_times": {"this_property": ["Our DFT code, r²SCAN+rVV10 single point with Bader charges (8 atoms, 120 k-points): 49 s on 4 vCPUs (Intel Xeon)."]}}